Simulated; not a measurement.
{"formula": "MnScBr6", "space_group": "C2/m", "property": "relaxed structure and formation energy", "method": {"name": "r²SCAN+U+rVV10 (U = 1.7 eV on Mn)", "program": "dft", "known_error": "On oxides and halides with a U in our tests, it missed measured formation enthalpies by 0.03 eV per atom and volumes by 2% on average. Its competing phases and elements may have used any of our builds. Put on one zero, their energies agreed within 0.13 meV per atom in nine of ten, but about one magnetic run in fifty ended in another state."}, "notes": ["The hull is built from a list of measured and predicted phases of these elements, in the same method. Most of those were relaxed by a learned potential and then loosely by DFT, which in a few left the potential's cell as it was.", "The energies of the metals with a U, and of O₂, F₂ and Cl₂, each have a shift that is fitted to measured formation enthalpies.", "The states at the Fermi level are averaged over about 0.1 eV.", "A label such as Br1 counts that element's sites, in the structure's order.", "Our list of phases has no other structure of this formula, so none was compared.", "r²SCAN+U+rVV10 can choose the wrong magnetic order, or give one to a crystal that really has none."], "caution": "Some of these results are doubtful; see the notes after them.", "values": {"formation_energy_eV_per_atom": -1.347, "energy_above_hull_meV_per_atom": 102, "band_gap_eV": 0.0, "states_at_fermi_level_per_eV_per_atom": 0.31, "unenhanced_sommerfeld_coefficient_mJ_per_K2_per_mol_of_atoms": 0.72, "density_g_per_cm3": 4.28, "volume_Å3_per_atom": 28.08, "magnetic_order": "ferromagnetic", "kind_of_order_is_decided_in_this_method": false, "net_moment_μB_per_formula_unit": 4.04, "dimensions_of_bonding": 2, "is_polar": false, "nearest_neighbours_Å": {"Mn–Br": 2.5, "Sc–Br": 2.58}, "neighbours": {"Mn": "6 Br (4 at 2.50 and 2 at 2.78 Å) [MnBr₆ octahedron, uneven bonds]", "Sc": "6 Br (2 at 2.58 and 4 at 2.67 Å) [ScBr₆ octahedron, angles 84 to 96°]", "Br1": "1 Sc at 2.58 Å and 1 Mn at 2.78 Å (Sc–Br–Mn 179°)", "Br2": "1 Mn at 2.50 Å and 1 Sc at 2.67 Å (Mn–Br–Sc 92°)"}, "shortest_distances_of_other_pairs_Å": {"Mn–Sc": 3.74}, "lowest_mixture_of_other_formulas": [{"formula": "ScBr3", "space_group": "R-3", "share_of_atoms": 0.5, "formation_energy_eV_per_atom": -1.954, "structure_is_by_analogy": true}, {"formula": "MnBr2", "space_group": "P-3m1", "share_of_atoms": 0.375, "formation_energy_eV_per_atom": -1.259, "structure_is_from": "the Materials Project"}, {"formula": "Br2", "share_of_atoms": 0.125}], "energy_above_that_mixture_meV_per_atom": 102}, "structure": {"cell": {"a": 6.529, "b": 11.209, "c": 6.543, "beta": 110.21}, "sites": [["Mn", "2a", 0, 0, 0], ["Sc", "2d", 0, 0.5, 0.5], ["Br", "4i", 0.2624, 0, 0.7444], ["Br", "8j", 0.2309, 0.1596, 0.2377]], "relaxed_in": "r²SCAN+U+rVV10 (U = 1.7 eV on Mn)", "before_relaxation": {"source": "a calculated one from the Alexandria database", "space_group": "C2/m", "cell": {"a": 6.605, "b": 12.602, "c": 6.607, "beta": 109.88}, "sites": [["Mn", "2a", 0, 0, 0], ["Sc", "2d", 0, 0.5, 0.5], ["Br", "4i", 0.263, 0, 0.7386], ["Br", "8j", 0.2262, 0.14, 0.2275]]}}, "notes_on_the_results": {"notes": ["DFT reaches this structure both by itself and after a learned potential has taken the relaxation's first steps. No distortion of lower symmetry was looked for, except any that an order of spins or orbitals brings, so the crystal may be unstable against one.", "Through its 6 Br, Mn shares edges with 2 Sc, and corners with 2 Sc. Through its 6 Br, Sc shares edges with 2 Mn, and corners with 2 Mn.", "The strongest bonds, judged by their lengths, form layers, and the shortest contact between those is Br–Br at 3.79 Å.", "The formation energy is relative to Mn's fitted energy, hcp Sc (ferromagnetic in r²SCAN+rVV10, unlike the real metal; the moments lower that metal by about 40 meV per Sc atom) and solid Br₂.", "The magnetic order is undecided, since the lowest states are too close to rank with confidence.", "Occupations of the d shells' natural orbitals, out of 1 for each spin, with U = 1.7 eV on Mn: Mn, majority 1.00 × 3, 0.99, 0.76 and minority 0.22, 0.11, 0.05 × 3.", "The electrons with a U may settle in several states, and this is the lowest that a search found in this cell.", "The crystal comes out as a metal with its U, which suits insulators: a U favours moments, and an order of charges or orbitals that would open a gap can be missed."]}, "run_times": {"relaxation_and_ground_state": ["The learned potential PET-OMat, first guess at the structure, which DFT may not use (8 atoms): 8 s on 4 vCPUs (AMD EPYC).", "r²SCAN+U+rVV10 single point, 6 runs (8 atoms, spin-polarised): from 4 s (3×3×3 k-mesh, light settings) to 6 s (36 k-points) on 4 vCPUs (AMD EPYC), summing to 32 s.", "r²SCAN+U+rVV10 single point, 18 runs (spin-polarised, light settings): from 4 s (8 atoms, 150 k-points) to 21 s (16 atoms, 72 k-points) on 16 vCPUs, summing to 2.8 min.", "r²SCAN+U+rVV10 search for the lowest filling of the orbitals, 3 runs (8 atoms, spin-polarised, light settings): from 8 s (18 k-points) to 14 s (12 k-points) on 4 vCPUs (AMD EPYC), summing to 31 s.", "r²SCAN+U+rVV10 relaxation, 6 runs (spin-polarised): from 11 s (8 atoms, 4×4×4 k-mesh, 6 steps) to 92 s (8 atoms, 448 k-points, 3 steps) on 16 vCPUs, summing to 3.5 min.", "r²SCAN+U+rVV10 single point with band energies, 2 runs (8 atoms, 448 k-points, spin-polarised): 31 s (bands at 276 k-points) and 53 s (bands at 32 k-points) on 16 vCPUs (Intel Xeon).", "Together these used 2.1 vCPU-hours."]}}